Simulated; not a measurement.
{"material": "amorphous SiO₂/largely crystalline HfO₂ with an oxide layer of Ga, at 3.6×10¹⁴ cations/cm²", "family": "thinner and thicker dipole layers between amorphous silica and largely crystalline hafnia", "design": {"dopant": "Ga", "codopant": null, "share": 50, "cations": 4}, "added_cations_1e14_per_cm2": {"Ga": 3.63}, "method": "Learned potentials made this structure. NEP89 quenched the two films, and PET-MAD relaxed them, and then, with every mass set to 25 u, melted the middle of the stack at 5000 K, held it at 3200 K for 4.5 ps, cooled it to 1400 K in 9 ps and then to 100 K, and relaxed it. r²SCAN at 500 eV (PAW, Γ point, dipole correction) then relaxed it for up to 12 steps, towards 0.12 eV/Å. Atoms tagged 0 stayed where the potentials put them, and those tagged 2 moved as one body. The undoped stacks' and crystalline oxides' values were calculated beforehand in the DFT code, with the same PAW files. A threshold shift is the vacuum step of a blank, which is the same stack with a layer of HfO₂, less this stack's. The blank's layer has as many cations as this one. What HSE06 adds to the blank is taken from a blank with eight. No cell was tested for whether bonds still join the silica to the hafnia.", "check_against_measurements": "At this dose the method failed its check. With La, Al and Y, mean shifts from the blank were 0.165 V off, where predicting no shift gives 0.166, though the three came out in the measured order. From the stack with no layer, which wasn't the check's zero, they were 0.05 V off. The measured values were interpolated or scaled from other doses, and the other elements and quantities are unchecked at this one. No measured shift was compared for Ga.", "limits": "There is no silicon channel, gate metal or fixed charge, and the layer was put at the interface by hand. The potentials have no explicit long-range electrostatics. PET-MAD's energies favour large dipoles more than r²SCAN's do, so it probably exaggerates differences between layers. The slab's free faces can set its gap. The melt's height is fixed by an assumed volume for each oxide, which the added thickness mostly repeats.", "note": "This is one small glass. Its step scatters from glass to glass by 0.6 to 1.2 V, depending on the layer, so only the mean of many is a prediction. A state's shares are as the DFT code divides it among the atoms, and another division would give other shares.", "zero_of_the_shifts": "The blank only adds HfO₂ to HfO₂, which should shift nothing, yet its vacuum step lies 0.21 ± 0.05 V from that of the stack with no layer, for an unknown cause. So the zero of these shifts is unsure by about that much, and those from the blank were mostly more negative than the measured ones.", "threshold_shift_of_all_cells_V": {"mean": 0.1, "standard_error": 0.074, "cells": 126, "mean_from_the_stack_with_no_layer": 0.311}, "r2SCAN": {"vacuum_step_hafnia_less_silica_eV": -2.193, "slab_gap_eV": 4.017, "highest_filled_state_shares": {"Si": 0.01, "O": 0.94, "Hf": 0.05, "Ga": 0.0}, "lowest_empty_state_shares": {"Si": 0.05, "O": 0.52, "Hf": 0.09, "Ga": 0.34}, "threshold_shift_V": -0.214, "largest_force_left_eV_per_angstrom": 0.111, "dopants": {"Ga": {"effective_coordination_number": 3.93, "oxygen_bond_angstrom": 1.867, "share_of_its_oxygens_on_Si": 0.43, "share_of_its_oxygens_on_Hf": 0.64}}, "Si_O_Si_bridges": 43, "oxygens_on_one_Si": 10, "O_O_bonds": 0}, "structure_from_the_learned_potentials": {"cell_angstrom": [10.5, 10.5, 28.0], "elements": "Si O O O O O Si O O O O O Si Si O Si O O O Si O O O Si O Si Si Si O O Si Si O Si Si Si O O O Si Si O Si O O Si O O O O O Si O Si O O O O Si O Si O Si O O O O O O O O O O O O O O O Hf Hf O O O O O Hf Hf Hf Hf O O O O O O O Hf O Hf Hf O Hf O Hf Hf O O O O O Hf O O O O O O Hf O O O Hf O O Hf Hf O Hf O O Hf O Hf Hf O Hf O O O O O O Hf Hf Ga Ga O O O O Ga O Ga O", "tags": "1101111100111111100001001000011101100010000010000010101010100010111001111112221212212121112122112122222122211121121221121211111222122122111222111111111111", "positions_angstrom": [[0.545, 1.003, 11.65], [2.192, 6.863, 12.972], [5.498, 1.942, 7.994], [5.252, 7.956, 12.097], [8.026, 3.386, 13.202], [3.636, 7.473, 10.192], [2.403, 6.653, 9.623], [4.051, 1.546, 15.462], [8.62, 5.064, 6.894], [3.021, 6.167, 8.2], [0.136, 1.955, 12.941], [9.009, 5.656, 12.167], [4.78, 8.48, 10.645], [8.89, 4.725, 13.507], [4.2, 5.395, 12.136], [9.095, 9.241, 12.279], [6.631, 5.987, 11.331], [2.45, 4.68, 5.991], [6.457, 4.384, 8.223], [3.416, 8.642, 6.455], [3.221, 0.674, 7.634], [8.325, 5.989, 9.441], [1.993, 8.897, 7.251], [6.089, 3.212, 7.172], [8.379, 5.665, 14.814], [8.752, 9.887, 7.516], [2.376, 6.126, 6.686], [6.188, 8.374, 8.006], [5.011, 3.895, 6.168], [3.944, 1.818, 10.14], [2.584, 5.434, 12.23], [3.729, 0.787, 11.395], [9.232, 0.253, 6.217], [8.15, 6.461, 11.004], [2.659, 7.351, 14.473], [0.744, 7.982, 7.778], [3.233, 3.182, 7.987], [9.786, 8.64, 7.689], [1.077, 7.552, 9.31], [7.53, 5.58, 8.01], [8.826, 3.444, 6.796], [0.48, 1.343, 7.834], [0.002, 1.269, 6.275], [3.533, 9.895, 5.425], [2.0, 5.53, 10.708], [3.462, 3.5, 6.388], [7.404, 2.807, 6.324], [4.726, 8.61, 7.388], [8.807, 0.345, 8.836], [3.287, 2.171, 5.481], [8.076, 0.021, 12.601], [3.953, 1.818, 8.536], [10.409, 10.016, 11.68], [2.821, 0.724, 6.028], [2.056, 4.004, 12.818], [9.991, 2.781, 5.868], [4.63, 0.878, 12.728], [9.069, 2.975, 8.338], [5.479, 6.348, 12.401], [6.768, 6.92, 7.588], [9.789, 1.638, 8.895], [0.836, 6.633, 6.848], [0.98, 3.191, 13.736], [7.237, 9.408, 7.342], [4.066, 9.894, 10.68], [10.438, 1.797, 10.361], [10.345, 4.296, 14.043], [3.229, 7.18, 5.774], [1.272, 0.677, 5.514], [8.481, 8.074, 11.265], [5.928, 6.172, 13.925], [6.036, 8.514, 9.608], [0.702, 1.585, 17.82], [9.189, 5.395, 18.588], [8.928, 1.913, 19.034], [10.073, 5.383, 22.526], [2.016, 5.388, 22.565], [7.584, 3.64, 20.757], [2.513, 2.105, 16.757], [0.868, 0.133, 22.146], [6.174, 1.693, 18.116], [10.11, 3.632, 20.568], [2.017, 8.882, 22.565], [8.985, 7.534, 16.67], [4.817, 5.394, 22.507], [9.885, 0.216, 18.437], [3.448, 8.887, 21.031], [10.167, 3.41, 18.344], [2.723, 5.406, 17.074], [3.638, 8.838, 18.952], [4.819, 1.894, 22.509], [1.366, 6.76, 17.808], [10.11, 7.134, 20.569], [4.859, 7.139, 20.548], [1.561, 2.544, 15.071], [3.722, 1.934, 18.85], [8.701, 5.39, 21.053], [3.877, 7.224, 17.025], [8.7, 1.89, 21.053], [0.868, 7.135, 22.148], [7.586, 7.142, 20.758], [6.109, 0.142, 22.14], [4.818, 8.892, 22.505], [2.366, 8.672, 17.227], [0.869, 3.634, 22.148], [2.33, 0.134, 20.747], [4.858, 3.638, 20.552], [6.423, 6.941, 16.753], [4.057, 8.31, 14.529], [3.799, 5.39, 18.899], [6.11, 3.641, 22.14], [8.849, 3.378, 16.838], [6.153, 8.879, 18.656], [7.258, 5.392, 22.57], [2.983, 0.079, 17.185], [2.332, 3.638, 20.75], [10.073, 8.89, 22.525], [7.375, 9.035, 17.08], [6.426, 3.739, 16.653], [2.019, 1.884, 22.565], [7.099, 8.614, 14.985], [6.11, 7.142, 22.137], [6.399, 5.302, 18.642], [1.346, 3.988, 17.496], [5.188, 7.047, 18.52], [7.673, 5.199, 16.989], [6.974, 1.4, 14.899], [3.449, 1.887, 21.033], [7.26, 1.894, 22.575], [7.582, 0.144, 20.759], [5.173, 3.533, 18.375], [7.258, 8.893, 22.571], [3.448, 5.389, 21.033], [4.749, 0.106, 18.347], [2.329, 7.137, 20.746], [8.7, 8.893, 21.051], [8.774, 8.894, 18.895], [1.677, 8.277, 15.372], [3.821, 3.696, 16.91], [4.857, 0.14, 20.552], [10.078, 1.884, 22.521], [10.108, 0.13, 20.566], [10.09, 7.327, 18.392], [5.192, 0.376, 14.627], [5.576, 7.468, 15.121], [7.423, 2.016, 16.707], [2.142, 0.892, 11.717], [9.575, 8.461, 13.612], [8.436, 0.285, 16.975], [0.669, 9.147, 18.172], [8.629, 7.528, 14.781], [2.824, 5.876, 15.158], [8.089, 1.619, 13.421], [5.614, 10.013, 16.513]]}, "structure_after_r2SCAN": {"cell_angstrom": [10.5, 10.5, 28.0], "elements": "Si O O O O O Si O O O O O Si Si O Si O O O Si O O O Si O Si Si Si O O Si Si O Si Si Si O O O Si Si O Si O O Si O O O O O Si O Si O O O O Si O Si O Si O O O O O O O O O O O O O O O Hf Hf O O O O O Hf Hf Hf Hf O O O O O O O Hf O Hf Hf O Hf O Hf Hf O O O O O Hf O O O O O O Hf O O O Hf O O Hf Hf O Hf O O Hf O Hf Hf O Hf O O O O O O Hf Hf Ga Ga O O O O Ga O Ga O", "tags": "1101111100111111100001001000011101100010000010000010101010100010111001111112221212212121112122112122222122211121121221121211111222122122111222111111111111", "positions_angstrom": [[0.476, 0.907, 11.611], [2.07, 6.743, 12.81], [5.498, 1.942, 7.994], [5.231, 7.832, 12.066], [7.927, 3.291, 13.126], [3.584, 7.388, 10.233], [2.357, 6.605, 9.605], [3.919, 1.419, 15.455], [8.62, 5.064, 6.894], [3.021, 6.167, 8.2], [0.03, 1.846, 12.89], [8.948, 5.574, 12.131], [4.739, 8.399, 10.633], [8.784, 4.625, 13.448], [4.103, 5.267, 12.019], [8.999, 9.164, 12.222], [6.575, 5.853, 11.276], [2.45, 4.68, 5.991], [6.457, 4.384, 8.223], [3.416, 8.642, 6.455], [3.221, 0.674, 7.634], [8.326, 5.946, 9.427], [1.993, 8.897, 7.251], [6.089, 3.212, 7.172], [8.237, 5.557, 14.731], [8.752, 9.887, 7.516], [2.376, 6.126, 6.686], [6.188, 8.374, 8.006], [5.011, 3.895, 6.168], [3.89, 1.768, 10.135], [2.484, 5.304, 12.108], [3.648, 0.706, 11.345], [9.232, 0.253, 6.217], [8.086, 6.379, 10.978], [2.491, 7.23, 14.317], [0.744, 7.982, 7.778], [3.233, 3.182, 7.987], [9.786, 8.64, 7.689], [1.062, 7.545, 9.309], [7.53, 5.58, 8.01], [8.826, 3.444, 6.796], [0.48, 1.343, 7.834], [0.002, 1.269, 6.275], [3.533, 9.895, 5.425], [1.915, 5.409, 10.588], [3.462, 3.5, 6.388], [7.404, 2.807, 6.324], [4.726, 8.61, 7.388], [8.807, 0.345, 8.836], [3.287, 2.171, 5.481], [7.969, -0.069, 12.527], [3.953, 1.818, 8.536], [10.305, 9.938, 11.61], [2.821, 0.724, 6.028], [1.935, 3.887, 12.707], [9.991, 2.781, 5.868], [4.538, 0.831, 12.677], [9.069, 2.975, 8.338], [5.39, 6.201, 12.315], [6.768, 6.92, 7.588], [9.789, 1.638, 8.895], [0.836, 6.633, 6.848], [0.86, 3.098, 13.64], [7.237, 9.408, 7.342], [4.031, 9.816, 10.659], [10.43, 1.776, 10.355], [10.238, 4.201, 13.99], [3.229, 7.18, 5.774], [1.272, 0.677, 5.514], [8.384, 7.988, 11.234], [5.776, 5.991, 13.854], [6.002, 8.462, 9.61], [0.473, 1.474, 17.685], [8.953, 5.275, 18.416], [8.684, 1.798, 18.868], [9.82, 5.263, 22.359], [1.763, 5.268, 22.399], [7.331, 3.52, 20.591], [2.32, 1.992, 16.668], [0.615, 0.013, 21.979], [5.94, 1.556, 17.972], [9.858, 3.512, 20.402], [1.764, 8.762, 22.399], [8.788, 7.432, 16.538], [4.565, 5.274, 22.34], [9.661, 0.105, 18.277], [3.196, 8.767, 20.864], [9.944, 3.292, 18.187], [2.491, 5.285, 16.914], [3.399, 8.707, 18.786], [4.566, 1.774, 22.342], [1.131, 6.647, 17.626], [9.857, 7.014, 20.403], [4.606, 7.019, 20.382], [1.447, 2.445, 14.964], [3.486, 1.816, 18.687], [8.448, 5.27, 20.887], [3.653, 7.1, 16.859], [8.448, 1.77, 20.886], [0.616, 7.015, 21.981], [7.334, 7.022, 20.591], [5.856, 0.022, 21.974], [4.565, 8.772, 22.338], [2.132, 8.546, 17.054], [0.617, 3.514, 21.981], [2.077, 0.014, 20.581], [4.605, 3.518, 20.386], [6.216, 6.84, 16.624], [3.886, 8.173, 14.388], [3.555, 5.286, 18.744], [5.858, 3.521, 21.974], [8.647, 3.257, 16.671], [5.927, 8.756, 18.526], [7.005, 5.272, 22.403], [2.74, -0.056, 17.048], [2.08, 3.518, 20.584], [9.821, 8.771, 22.358], [7.17, 8.901, 16.955], [6.225, 3.605, 16.523], [1.767, 1.764, 22.398], [6.941, 8.492, 14.841], [5.858, 7.022, 21.971], [6.164, 5.184, 18.489], [1.138, 3.861, 17.376], [4.946, 6.935, 18.361], [7.45, 5.084, 16.842], [6.81, 1.299, 14.792], [3.197, 1.767, 20.867], [7.008, 1.774, 22.409], [7.33, 0.024, 20.592], [4.954, 3.419, 18.217], [7.005, 8.773, 22.404], [3.196, 5.269, 20.866], [4.521, -0.028, 18.181], [2.077, 7.017, 20.579], [8.448, 8.773, 20.885], [8.539, 8.777, 18.743], [1.502, 8.172, 15.188], [3.621, 3.605, 16.765], [4.604, 0.02, 20.385], [9.825, 1.764, 22.355], [9.856, 0.011, 20.4], [9.872, 7.215, 18.241], [5.042, 0.295, 14.545], [5.418, 7.358, 14.961], [7.23, 1.9, 16.595], [2.069, 0.762, 11.696], [9.477, 8.4, 13.564], [8.216, 0.16, 16.829], [0.428, 9.028, 17.994], [8.486, 7.426, 14.657], [2.589, 5.75, 15.003], [7.928, 1.527, 13.321], [5.406, 9.845, 16.377]]}, "run_times": ["melt and quench of 2 cells with the learned potential PET-MAD, 64 runs (154 atoms): 1,950 to 4,652 s each on 4 vCPUs (AMD EPYC, Intel Xeon).", "r²SCAN relaxation, 128 runs (154 atoms): 86 to 663 s each on 16 vCPUs (AMD EPYC, Intel Xeon).", "HSE06 single point, 4 runs (154 atoms): 330 to 685 s each on 16 vCPUs (AMD EPYC, Intel Xeon)."]}